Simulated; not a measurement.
{"formula": "Y8As3Se4", "space_group": "C2/m", "property": "plasma frequency and Fermi velocity", "method": {"name": "r²SCAN+rVV10", "program": "The DFT code and BoltzTraP2 26.3.1", "known_error": "In our tests on 28 metals, its plasma frequencies missed the measured ones by 13% in the median and were mostly too high, most of all in the magnets Fe and FeSn, at 1.7 and 2.6 times the measured."}, "notes": ["BoltzTraP2 interpolated the bands from 3180 irreducible k-points. The sums over the Fermi surface are at 300 K, without spin–orbit coupling. The plasma frequency is Drude's, unscreened. All electrons are taken to have one mean free path λ, which isn't calculated. Correlations that make electrons heavier are left out."], "values": {"plasma_frequency_eV": 2.9, "rms_fermi_velocity_1e5_m_per_s": 4.56, "resistivity_times_mean_free_path_1e-16_ohm_m2": 29.7, "lowest_plasma_frequency_eV": 2.72, "highest_plasma_frequency_eV": 3.11, "resistivity_times_mean_free_path_along_best_axis_1e-16_ohm_m2": 26.8, "resistivity_times_mean_free_path_along_worst_axis_1e-16_ohm_m2": 33.5}, "structure": {"cell": {"a": 11.431, "b": 11.454, "c": 8.083, "beta": 134.81}, "sites": [["Y", "4g", 0, 0.2458, 0], ["Y", "4h", 0, 0.2486, 0.5], ["Y", "4i", 0.2431, 0, 0.4944], ["Y", "4i", 0.2468, 0, 0.0001], ["As", "2a", 0, 0, 0], ["As", "4f", 0.25, 0.25, 0.5], ["Se", "2b", 0, 0.5, 0], ["Se", "2d", 0, 0.5, 0.5], ["Se", "4e", 0.25, 0.25, 0]], "relaxed_in": "r²SCAN+rVV10", "starting_structure": "a calculated one from the Alexandria database"}, "ground_state": {"method": "r²SCAN+rVV10", "program": "dft", "energy_above_hull_meV_per_atom": 33, "magnetic_order": "none"}, "notes_on_the_results": {"notes": ["The plasma frequency is 3.11 eV at 13° from a, 2.87 along b and 2.72 at 13° from the normal to the ab plane, with a root mean square of 2.90. On their own k-mesh, these sums have 0.39 states per eV and atom at the Fermi level.", "The resistivity times λ is 26.8 × 10⁻¹⁶ Ω m² at 11° from a, 29.6 along b and 33.5 at 11° from the normal to the ab plane, with a harmonic mean of 29.7."]}, "run_times": {"this_property": ["r²SCAN+rVV10 single point with band energies, 10 runs (15 atoms, 5×5×5 k-mesh): from 13 s (bands at 60 k-points) to 1.8 min (bands at 1,590 k-points) on 16 vCPUs, summing to 8.8 min.", "BoltzTraP2, band interpolation and Boltzmann transport, 4 runs (15 atoms, 5 bands): from 3 s (60 irreducible k-points) to 6 s (1,098 irreducible k-points) on 4 vCPUs (AMD EPYC), summing to 16 s.", "BoltzTraP2, band interpolation and Boltzmann transport (15 atoms, 5 bands, 3,180 irreducible k-points): 20 s on 32 vCPUs (AMD EPYC).", "Together these used 2.5 vCPU-hours."]}}